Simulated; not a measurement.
{"formula": "BaMnMo2O8", "space_group": "R-3", "property": "band gap and magnetic moments under pressure", "method": {"name": "r²SCAN+U (U = 1.7 eV on Mn and 2.7 eV on Mo), from cells of slightly less and more volume with the shape and atoms relaxed, at 0 K", "program": "dft", "known_error": "In our tests of r²SCAN on nine mostly stiff crystals without moments, the gap's dE/d ln V was on average 1.0 eV from the measured one and its dE/dP 7 meV per GPa, though a soft crystal's error per GPa can be many times that, and those tests say nothing of a magnet's slopes."}, "notes": ["The remaining notes are on the crystal's structure and ground state.", "In our tests on oxides of divalent Mn or Ni, the gap in r²SCAN with a U was mostly too narrow, by up to 1.8 eV.", "r²SCAN+U can choose the wrong magnetic order, or give one to a crystal that really has none."], "structure": {"cell": {"a": 5.277, "c": 22.092}, "sites": [["Ba", "3a", 0, 0, 0], ["Mn", "3b", 0, 0, 0.5], ["Mo", "6c", 0, 0, 0.243], ["O", "6c", 0, 0, 0.3227], ["O", "18f", 0.0015, 0.3263, 0.2228]], "relaxed_in": "r²SCAN+U (U = 1.7 eV on Mn and 2.7 eV on Mo)", "starting_structure": "a calculated one from the Alexandria database"}, "values": {"gap_slope_with_pressure_meV_per_GPa": -69.7, "gap_slope_with_log_volume_eV": 3.24, "least_direct_gap_slope_with_log_volume_eV": 3.15, "log_moment_slope_with_log_volume": 0.03, "hydrostatic_bulk_modulus_GPa": 46.5}, "ground_state": {"method": "r²SCAN+U", "program": "dft", "energy_above_hull_meV_per_atom": 81, "band_gap_eV": 2.97, "magnetic_order": "antiferromagnetic"}, "notes_on_the_results": {"notes": ["With 2% less and more volume (steps of 0.02 in ln V), and the shape and atoms relaxed, in the same magnetic order, the pressure changes by +0.99 and −0.87 GPa, which is a bulk modulus of 46.5 GPa. Each 1% of volume changes a by 0.20% and c by 0.60%.", "The r²SCAN+U gap changes by −68 meV when squeezed and by +62 meV when stretched, so dE/d ln V is 3.24 eV and dE/dP is −69.7 meV per GPa.", "The least direct gap changes by −66 meV when squeezed and by +60 meV when stretched, so its dE/d ln V is 3.15 eV and its dE/dP is −67.8 meV per GPa.", "The integral of the spin density's size, which is 0.41 μB per atom, changes by −0.07% when squeezed and by +0.06% when stretched, so d ln m/d ln V is 0.03."]}, "run_times": {"this_property": ["r²SCAN+U relaxation in a fixed cell, 9 runs (24 atoms, 120 k-points, spin-polarised): from 35 s (2 steps) to 66 s (5 steps) on 16 vCPUs (AMD EPYC), summing to 8.2 min.", "r²SCAN+U single point with band energies, 3 runs (24 atoms, 120 k-points, spin-polarised): from 24 s (bands at 37 k-points) to 49 s (bands at 83 k-points) on 16 vCPUs (AMD EPYC), summing to 1.9 min.", "Together these used 2.7 vCPU-hours."]}}